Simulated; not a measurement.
{"formula": "C8H15NO2", "space_group": "P-1", "property": "Bader charges", "method": {"name": "r²SCAN+rVV10, with Bader's analysis of the density", "program": "our DFT code", "known_error": "In our tests on over 100 crystals, our DFT code's and VASP's mean charges of an element differed by 0.01 e in the median, and by about 0.3 e at most, in perchlorates, where our DFT code's match a calculation with all the electrons."}, "notes": ["Sites are numbered by element in the order of the structure's list, and are given only where an element's atoms differ by 0.05 e or more.", "A Bader charge is not an oxidation state: in a salt it's usually smaller, and in an alloy it also counts how the atoms share the space.", "Our own script averages the atoms' charges, and gives any maximum of the density on a bond between two like atoms of a non-metal or metalloid to those atoms.", "The remaining notes are on the crystal's structure and ground state.", "In a crystal of molecules, the gap in r²SCAN+rVV10 was typically 35 to 45% narrower than by G₀W₀ in our tests."], "structure": {"cell": {"a": 5.037, "b": 6.209, "c": 13.033, "alpha": 99.02, "beta": 97.12, "gamma": 107.38}, "sites": [["C", "2i", 0.0802, 0.2591, 0.4243], ["C", "2i", 0.1358, 0.7399, 0.8124], ["C", "2i", 0.1731, 0.3378, 0.2431], ["C", "2i", 0.1945, 0.1516, 0.8885], ["C", "2i", 0.2103, 0.4363, 0.3606], ["C", "2i", 0.2389, 0.8604, 0.6096], ["C", "2i", 0.3277, 0.0549, 0.7076], ["C", "2i", 0.3085, 0.9924, 0.817], ["H", "2i", 0.0069, 0.7519, 0.9604], ["H", "2i", 0.0824, 0.5114, 0.9108], ["H", "2i", 0.1258, 0.3445, 0.5076], ["H", "2i", 0.1168, 0.5753, 0.3697], ["H", "2i", 0.2004, 0.1676, 0.6965], ["H", "2i", 0.1848, 0.127, 0.4192], ["H", "2i", 0.242, 0.6304, 0.7723], ["H", "2i", 0.2547, 0.1927, 0.2307], ["H", "2i", 0.2968, 0.4708, 0.2058], ["H", "2i", 0.3188, 0.9374, 0.5448], ["H", "2i", 0.344, 0.7319, 0.6191], ["H", "2i", 0.3516, 0.7584, 0.9642], ["H", "2i", 0.4359, 0.5184, 0.3933], ["H", "2i", 0.5481, 0.1568, 0.711], ["H", "2i", 0.522, 0.016, 0.8575], ["O", "2i", 0.0136, 0.2305, 0.8482], ["O", "2i", 0.2853, 0.1893, 0.9872], ["N", "2i", 0.1462, 0.6909, 0.9212]], "relaxed_in": "r²SCAN+rVV10", "starting_structure": "a measured one from the Crystallography Open Database"}, "values": {"mean_charges_e": {"C": 0.26, "H": 0.11, "O": -1.28, "N": -1.18}, "charges_of_unlike_sites_e": {"C1": 0.02, "C2": 0.32, "C3": 0.01, "C4": 1.7, "C5": 0.03, "C6": 0.02, "C7": 0.0, "C8": 0.0, "H1": 0.51, "H2": 0.51, "H3": -0.01, "H4": -0.01, "H5": 0.02, "H6": -0.01, "H7": 0.03, "H8": 0.03, "H9": 0.02, "H10": -0.01, "H11": -0.01, "H12": 0.51, "H13": 0.0, "H14": 0.02, "H15": 0.05}, "mean_basin_volumes_Å3": {"C": 7.4, "H": 5.5, "O": 16.7, "N": 12.6}}, "ground_state": {"method": "r²SCAN+rVV10", "program": "our DFT code", "energy_above_hull_meV_per_atom": 76, "magnetic_order": "none"}, "notes_on_the_results": {"notes": ["The remaining notes are on the crystal's structure and ground state.", "Its volume ends 7% smaller than in the measured structure from which it began. The calculation leaves out thermal and zero-point expansion."]}, "run_times": {"this_property": ["Our DFT code, r²SCAN+rVV10 single point with Bader charges (52 atoms, 120 k-points): 35 s on 16 vCPUs (Intel Xeon)."]}}